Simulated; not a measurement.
{"material": "amorphous SiO₂/largely crystalline HfO₂ with an oxide layer of 75% Li and 25% Ta", "family": "dipole layers between amorphous silica and largely crystalline hafnia", "design": {"dopant": "Ta", "codopant": "Li", "share": 75}, "added_cations_1e14_per_cm2": {"Li": 5.44, "Ta": 1.81}, "method": "Learned potentials made this structure. NEP89 quenched the two films, and PET-MAD relaxed them, and then, with every mass set to 25 u, melted the middle of the stack at 5000 K, held it at 3200 K for 4.5 ps, cooled it to 1400 K in 9 ps and then to 100 K, and relaxed it. r²SCAN at 500 eV (PAW, Γ point, dipole correction) then relaxed it for up to 12 steps, towards 0.12 eV/Å. Atoms tagged 0 stayed where the potentials put them, and those tagged 2 moved as one body. The undoped stacks' and crystalline oxides' values were calculated beforehand in the DFT code, with the same PAW files. A threshold shift is the vacuum step of a blank, which is the same stack with a layer of HfO₂, less this stack's.", "check_against_measurements": "This method missed its check: for six elements, differences between mean shifts were 0.32 V off, where 0.25 was allowed and predicting no change gives 0.44. That supports a large change's direction, and not its size. The other quantities are unchecked. No measured shift was compared for Li.", "limits": "There is no silicon channel, gate metal or fixed charge, and the layer was put at the interface by hand. The potentials have no explicit long-range electrostatics. PET-MAD's energies favour large dipoles more than r²SCAN's do, so it probably exaggerates differences between layers. The slab's free faces can set its gap. The melt's height is fixed by an assumed volume for each oxide, which the added thickness mostly repeats.", "note": "This is one small glass. Its step scatters from glass to glass by 0.6 to 1.2 V, depending on the layer, so only the mean of many is a prediction. A state's shares are as the DFT code divides it among the atoms, and another division would give other shares.", "zero_of_the_shifts": "The blank only adds HfO₂ to HfO₂, which should shift nothing, yet its vacuum step lies 0.26 ± 0.05 V from that of the stack with no layer, for an unknown cause. So the zero of these shifts is unsure by about that much, and those from the blank were mostly more negative than the measured ones.", "threshold_shift_of_all_cells_V": {"mean": -0.899, "standard_error": 0.077, "cells": 127, "mean_from_the_stack_with_no_layer": -0.644}, "r2SCAN": {"vacuum_step_hafnia_less_silica_eV": -1.582, "slab_gap_eV": 3.885, "highest_filled_state_shares": {"O": 0.93, "Si": 0.05, "Hf": 0.0, "Li": 0.02, "Ta": 0.0}, "lowest_empty_state_shares": {"O": 0.39, "Si": 0.0, "Hf": 0.6, "Li": 0.0, "Ta": 0.0}, "threshold_shift_V": -0.113, "largest_force_left_eV_per_angstrom": 0.137, "dopants": {"Li": {"effective_coordination_number": 2.78, "oxygen_bond_angstrom": 1.976, "share_of_its_oxygens_on_Si": 0.2, "share_of_its_oxygens_on_Hf": 0.73}, "Ta": {"effective_coordination_number": 5.12, "oxygen_bond_angstrom": 1.942, "share_of_its_oxygens_on_Si": 0.45, "share_of_its_oxygens_on_Hf": 0.55}}, "Si_O_Si_bridges": 44, "oxygens_on_one_Si": 8, "O_O_bonds": 0}, "structure_from_the_learned_potentials": {"cell_angstrom": [10.5, 10.5, 28.0], "elements": "O O O O O Si Si O O O O O O O Si O O Si O O O Si Si Si Si O O Si O O O Si O Si O O O O O O O Si O O O Si O Si O O Si Si O O Si O Si O O Si Si O O O Si O Si O O Si O Si O O O O Hf Hf O Hf Hf O O O O O O O O Hf O O Hf Hf O Hf O Hf Hf O O O Hf O Hf Hf O Hf O Hf O O O O Hf O Hf Hf O Hf O Hf O Hf O O O O O O O O O O O O O O O Hf Hf Hf O O Li Li Li Li O O O Ta Li O O O O O Ta Li", "tags": "0001000011000001111000010111010011111001001001101011111011010011100111102112122122111112222121222111112112221121221212221112111222121122212121121111111111111111", "positions_angstrom": [[8.595, 2.858, 5.218], [7.49, 2.323, 7.528], [4.572, 2.184, 7.812], [0.962, 8.845, 12.521], [8.938, 7.068, 8.469], [7.246, 3.088, 6.119], [4.482, 1.883, 6.223], [7.182, 4.684, 6.401], [7.863, 5.644, 10.693], [5.04, 10.33, 9.332], [0.291, 10.341, 7.882], [3.583, 8.041, 5.766], [9.866, 8.601, 6.176], [5.073, 6.066, 6.33], [10.054, 2.414, 5.82], [10.043, 4.42, 11.513], [1.894, 5.536, 12.08], [4.674, 1.451, 9.243], [3.48, 3.327, 12.25], [5.875, 2.416, 5.539], [7.478, 7.368, 6.368], [3.532, 6.531, 6.37], [8.811, 2.454, 8.45], [2.307, 9.808, 12.272], [6.568, 6.095, 6.905], [8.781, 3.797, 9.29], [3.081, 1.129, 9.562], [5.454, 5.308, 13.911], [2.935, 6.519, 7.891], [3.378, 4.927, 10.052], [10.207, 0.818, 5.482], [3.209, 9.513, 6.354], [4.61, 5.637, 12.495], [10.154, 8.59, 11.605], [3.502, 9.219, 13.32], [4.955, 3.816, 14.361], [9.084, 1.175, 9.367], [2.65, 5.409, 5.556], [6.499, 6.269, 8.526], [5.715, 2.207, 10.221], [4.184, 0.282, 5.978], [2.167, 3.931, 6.097], [0.958, 5.662, 9.564], [8.343, 9.506, 7.995], [10.048, 2.59, 7.43], [7.673, 6.773, 9.536], [6.115, 1.417, 12.768], [9.527, 10.202, 8.892], [10.226, 6.976, 11.445], [0.786, 3.398, 5.394], [3.395, 4.845, 11.695], [3.676, 2.877, 13.854], [10.066, 9.351, 10.172], [2.811, 9.292, 10.737], [0.552, 5.639, 11.122], [2.064, 4.099, 7.732], [3.406, 10.004, 9.416], [6.09, 9.155, 12.539], [1.741, 9.798, 5.758], [8.573, 4.191, 10.828], [8.673, 8.107, 7.2], [3.147, 9.31, 7.956], [7.238, 4.569, 16.599], [8.748, 8.937, 12.362], [7.344, 9.228, 11.53], [3.262, 2.797, 5.693], [2.335, 5.307, 8.802], [7.269, 8.124, 10.338], [7.421, 0.246, 10.951], [6.783, 1.698, 11.355], [1.904, 0.794, 12.493], [0.245, 10.005, 6.292], [3.828, 2.773, 22.715], [4.997, 2.786, 19.151], [9.109, 3.154, 14.536], [1.386, 2.772, 22.776], [8.982, 1.136, 18.552], [2.535, 4.522, 22.35], [9.036, 8.021, 20.762], [0.825, 9.62, 17.378], [10.447, 6.271, 21.252], [9.076, 9.777, 22.712], [1.989, 6.576, 15.316], [5.108, 1.155, 17.138], [2.002, 4.994, 17.55], [4.926, 9.701, 19.075], [1.691, 7.681, 18.036], [9.076, 2.776, 22.714], [6.634, 2.774, 22.769], [2.534, 1.021, 22.349], [6.315, 1.024, 20.951], [7.47, 6.254, 18.615], [7.781, 4.523, 22.343], [3.462, 4.316, 18.667], [1.386, 9.77, 22.775], [10.449, 2.773, 21.246], [9.038, 1.03, 20.758], [3.353, 8.131, 15.157], [3.8, 1.014, 18.68], [7.642, 1.411, 16.883], [4.905, 9.501, 15.474], [2.345, 3.28, 14.63], [2.535, 8.02, 22.352], [7.092, 8.015, 16.796], [0.655, 6.322, 16.88], [5.197, 6.274, 21.242], [6.311, 4.524, 20.952], [7.782, 8.023, 22.344], [7.713, 9.891, 18.456], [6.232, 2.872, 17.454], [3.788, 1.024, 20.764], [10.072, 6.288, 19.024], [6.635, 6.274, 22.767], [3.828, 9.776, 22.721], [8.616, 8.042, 18.586], [3.786, 8.028, 20.765], [3.482, 8.193, 18.736], [7.784, 1.024, 22.341], [1.063, 1.023, 20.96], [10.45, 9.771, 21.245], [9.798, 4.681, 16.881], [8.829, 4.612, 18.667], [10.392, 0.89, 17.145], [5.197, 2.773, 21.243], [4.806, 4.45, 17.189], [7.617, 2.945, 18.85], [10.128, 2.859, 19.105], [1.061, 4.524, 20.964], [1.388, 6.271, 22.782], [3.831, 6.274, 22.718], [10.131, 9.701, 19.144], [6.636, 9.774, 22.77], [4.268, 7.683, 17.005], [2.446, 10.056, 18.515], [9.032, 4.53, 20.759], [3.784, 4.528, 20.762], [9.076, 6.273, 22.723], [7.015, 0.012, 14.849], [1.063, 8.018, 20.963], [6.478, 10.089, 16.77], [5.197, 9.774, 21.246], [5.834, 6.351, 17.204], [9.855, 8.121, 16.948], [6.313, 8.025, 20.953], [8.686, 7.879, 15.395], [1.188, 2.104, 13.547], [2.857, 4.749, 15.695], [0.864, 2.779, 17.606], [5.026, 6.399, 15.047], [4.107, 1.343, 14.173], [7.102, 5.273, 13.932], [5.35, 10.431, 13.807], [8.311, 1.474, 15.047], [4.672, 6.316, 19.049], [1.962, 9.335, 15.774], [2.554, 2.534, 18.405], [7.808, 2.967, 11.548], [9.749, 6.232, 14.879], [8.576, 4.748, 15.135], [0.883, 6.442, 13.807]]}, "structure_after_r2SCAN": {"cell_angstrom": [10.5, 10.5, 28.0], "elements": "O O O O O Si Si O O O O O O O Si O O Si O O O Si Si Si Si O O Si O O O Si O Si O O O O O O O Si O O O Si O Si O O Si Si O O Si O Si O O Si Si O O O Si O Si O O Si O Si O O O O Hf Hf O Hf Hf O O O O O O O O Hf O O Hf Hf O Hf O Hf Hf O O O Hf O Hf Hf O Hf O Hf O O O O Hf O Hf Hf O Hf O Hf O Hf O O O O O O O O O O O O O O O Hf Hf Hf O O Li Li Li Li O O O Ta Li O O O O O Ta Li", "tags": "0001000011000001111000010111010011111001001001101011111011010011100111102112122122111112222121222111112112221121221212221112111222121122212121121111111111111111", "positions_angstrom": [[8.595, 2.858, 5.218], [7.49, 2.323, 7.528], [4.572, 2.184, 7.812], [0.757, 8.958, 12.53], [8.938, 7.068, 8.469], [7.246, 3.088, 6.119], [4.482, 1.883, 6.223], [7.182, 4.684, 6.401], [7.84, 5.678, 10.683], [4.934, 10.368, 9.431], [0.291, 10.341, 7.882], [3.583, 8.041, 5.766], [9.866, 8.601, 6.176], [5.073, 6.066, 6.33], [10.054, 2.414, 5.82], [9.986, 4.433, 11.474], [1.807, 5.56, 11.996], [4.597, 1.493, 9.264], [3.398, 3.4, 12.162], [5.875, 2.416, 5.539], [7.478, 7.368, 6.368], [3.532, 6.531, 6.37], [8.811, 2.454, 8.45], [2.028, 9.973, 12.101], [6.568, 6.095, 6.905], [8.741, 3.808, 9.272], [2.982, 1.194, 9.489], [5.096, 5.51, 13.89], [2.935, 6.519, 7.891], [3.377, 4.939, 10.001], [10.207, 0.818, 5.482], [3.209, 9.513, 6.354], [4.392, 5.783, 12.432], [9.982, 8.61, 11.6], [3.21, 9.442, 13.159], [4.655, 3.996, 14.389], [9.082, 1.173, 9.37], [2.65, 5.409, 5.556], [6.499, 6.269, 8.526], [5.594, 2.258, 10.273], [4.184, 0.282, 5.978], [2.167, 3.931, 6.097], [0.931, 5.699, 9.529], [8.343, 9.506, 7.995], [10.048, 2.59, 7.43], [7.65, 6.804, 9.526], [6.062, 1.449, 12.82], [9.527, 10.202, 8.892], [10.15, 6.992, 11.501], [0.786, 3.398, 5.394], [3.28, 4.911, 11.626], [3.439, 3.027, 13.775], [9.992, 9.33, 10.166], [2.552, 9.367, 10.633], [0.478, 5.663, 11.076], [2.064, 4.099, 7.732], [3.294, 10.066, 9.385], [5.891, 9.219, 12.466], [1.741, 9.798, 5.758], [8.511, 4.207, 10.804], [8.673, 8.107, 7.2], [3.147, 9.31, 7.956], [6.618, 4.865, 16.498], [8.567, 8.935, 12.336], [7.173, 9.27, 11.486], [3.262, 2.797, 5.693], [2.335, 5.307, 8.802], [7.186, 8.159, 10.294], [7.32, 0.297, 10.941], [6.685, 1.742, 11.386], [1.581, 0.951, 12.236], [0.245, 10.005, 6.292], [2.903, 3.158, 22.498], [4.12, 3.156, 18.938], [8.554, 3.336, 14.536], [0.461, 3.157, 22.559], [8.12, 1.495, 18.365], [1.611, 4.907, 22.133], [8.111, 8.406, 20.544], [-0.052, 10.007, 17.141], [9.522, 6.656, 21.034], [8.152, 10.162, 22.495], [1.333, 6.968, 15.108], [4.236, 1.541, 16.941], [1.263, 5.416, 17.293], [4.077, 10.078, 18.791], [0.835, 8.094, 17.798], [8.151, 3.161, 22.497], [5.71, 3.159, 22.552], [1.61, 1.406, 22.132], [5.39, 1.409, 20.734], [6.618, 6.565, 18.492], [6.857, 4.908, 22.126], [2.649, 4.706, 18.448], [0.461, 10.155, 22.557], [9.524, 3.158, 21.028], [8.113, 1.415, 20.541], [2.579, 8.584, 15.002], [2.891, 1.428, 18.446], [6.764, 1.719, 16.733], [4.266, 9.774, 15.37], [2.043, 3.424, 14.429], [1.61, 8.405, 22.134], [6.275, 8.375, 16.808], [-0.11, 6.694, 16.643], [4.272, 6.659, 21.024], [5.386, 4.909, 20.735], [6.857, 8.408, 22.126], [6.871, 10.254, 18.418], [5.4, 3.226, 17.237], [2.863, 1.409, 20.547], [9.199, 6.682, 18.809], [5.71, 6.659, 22.55], [2.903, 10.161, 22.504], [7.782, 8.361, 18.385], [2.862, 8.413, 20.548], [2.623, 8.57, 18.506], [6.86, 1.409, 22.124], [0.139, 1.408, 20.743], [9.526, 10.156, 21.028], [9.156, 4.947, 16.806], [7.959, 4.953, 18.461], [9.47, 1.245, 16.865], [4.273, 3.158, 21.026], [4.043, 4.822, 17.011], [6.749, 3.277, 18.677], [9.262, 3.2, 18.914], [0.137, 4.909, 20.747], [0.463, 6.656, 22.565], [2.906, 6.659, 22.501], [9.306, 10.101, 18.917], [5.711, 10.159, 22.552], [3.43, 7.995, 16.798], [1.58, 10.44, 18.281], [8.108, 4.914, 20.542], [2.859, 4.913, 20.544], [8.152, 6.658, 22.506], [6.567, -0.078, 14.927], [0.138, 8.403, 20.746], [5.616, 10.432, 16.808], [4.272, 10.16, 21.029], [5.035, 6.701, 17.051], [9.005, 8.507, 16.704], [5.388, 8.41, 20.736], [7.607, 8.601, 15.252], [0.944, 2.285, 13.281], [2.159, 5.062, 15.41], [-0.052, 3.216, 17.397], [4.615, 6.61, 14.979], [3.88, 1.494, 13.997], [6.709, 5.526, 13.8], [5.049, 10.493, 13.709], [7.849, 1.606, 15.102], [3.782, 6.692, 18.864], [1.198, 9.787, 15.551], [1.676, 2.944, 18.155], [7.733, 2.993, 11.523], [9.229, 6.426, 14.782], [8.05, 4.95, 15.077], [0.153, 6.878, 13.679]]}, "run_times": ["melt and quench of 2 cells with the learned potential PET-MAD, 64 runs (160 atoms): 2,686 to 5,239 s each on 4 vCPUs (AMD EPYC, Intel Xeon).", "r²SCAN relaxation, 127 runs (160 atoms): 99 to 911 s each on 16 vCPUs (AMD EPYC, Intel Xeon).", "HSE06 single point, 3 runs (160 atoms): 622 to 738 s each on 16 vCPUs (Intel Xeon)."]}